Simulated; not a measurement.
{"formula": "V5Te4", "space_group": "C2/m", "property": "surface energy and work function", "of": {"face": "(1 0 0)", "termination": "Te, with V at 0.84 Å beneath it as cut"}, "method": {"name": "r²SCAN on a slab", "program": "dft", "known_error": "In our r²SCAN tests on four faces of Fe and Ni, work functions were 0.25 to 1.0 eV too low, and Fe's mean surface energy matched measurement; other magnets' are untested."}, "notes": ["The slab was started in the crystal's magnetic order, and no other was tried at the face.", "The surface stress is rough: in our test on one face of a metal, it went from 0.8 to 1.9 N/m with the mesh and the thickness.", "The moments are sizes, for each element's outermost atoms, however deep those lie. Each is within a sphere whose radius is about 0.4 of its atom's shortest bond, so a change in that bond at the face changes the value by that alone.", "The cut isn't flat, but goes round some atoms.", "The cut breaks 10.3 V–Te (2.81 to 2.92 Å) bonds per nm², for the two new faces together.", "The slab is bare and stoichiometric. A learned potential (PET-OMat) chose its cut and starting positions, from which r²SCAN relaxed it. A reconstruction may have been missed, and no other thickness was tried.", "The values leave out spin–orbit coupling.", "The remaining notes are on the crystal's structure and ground state.", "r²SCAN can give a metal moments that are too large, or that the real one lacks, and can choose the wrong order.", "r²SCAN's large moments on V made several metals' volumes over 5% too large in our tests."], "caution": "Some of these results are doubtful; see the notes after them.", "structure": {"cell": {"a": 13.619, "b": 4.086, "c": 9.483, "beta": 131.37}, "sites": [["V", "2a", 0, 0, 0], ["V", "4i", 0.3179, 0, 0.7072], ["V", "4i", 0.4165, 0, 0.0709], ["Te", "4i", 0.0662, 0, 0.3487], ["Te", "4i", 0.2642, 0, 0.1874]], "relaxed_in": "r²SCAN", "starting_structure": "a calculated one from the Materials Project", "slab": {"atoms": 36, "thickness_A": 20.4, "surface_cell": {"a": 4.09, "b": 9.48, "gamma": 90.0}}}, "values": {"surface_energy_J_per_m2": 0.42, "work_function_eV": null, "tensile_surface_stress_averaged_over_directions_N_per_m": 0.4, "outer_atoms_move_out_from_slab_middle_A": {"Te": -0.03}, "moment_within_spheres_of_topmost_atoms_μB": {"V": 2.21}, "their_moment_within_spheres_in_the_crystal_μB": {"V": 2.25}}, "ground_state": {"method": "r²SCAN", "program": "dft", "energy_above_hull_meV_per_atom": 8, "magnetic_order": "antiferromagnetic"}, "notes_on_the_results": {"notes": ["The crystal has next to no gap, but the slab has one of 0.24 eV, and its Fermi level is taken at the middle of that. So its levels are unreliable, and aren't given as values.", "The remaining notes are on the crystal's structure and ground state.", "The crystal's relaxation began in space group I4/m with 9 atoms in the primitive cell, and didn't keep that symmetry.", "The ground state's bands, in r²SCAN, touch or overlap only slightly, and that functional can close a real gap."]}, "run_times": {"this_property": ["The learned potential PET-OMat, first guess at the structure, which DFT may not use (18 atoms): 9 s on 4 vCPUs (Intel Xeon).", "The learned potential PET-OMat, screening and relaxations of candidate slabs, 3 runs (at most 96 atoms): from 34 s (1 face) to 3.3 min (16 faces) on 16 vCPUs (Intel Xeon), summing to 4.8 min.", "r²SCAN relaxation in a fixed cell, 3 runs (36 atoms, spin-polarised, cell with vacuum, 4 steps): from 4.2 min (27 k-points) to 29 min (36 k-points) on 16 vCPUs, summing to 40 min.", "r²SCAN single point, 6 runs (spin-polarised): from 2.6 min (18 atoms, 560 k-points) to 15 min (36 atoms, 84 k-points, cell with vacuum) on 16 vCPUs, summing to 40 min.", "r²SCAN single point with band energies, 3 runs (36 atoms, bands at 21 k-points, spin-polarised, cell with vacuum): from 7.0 min (56 k-points) to 16 min (84 k-points) on 16 vCPUs, summing to 34 min.", "Together these used 32 vCPU-hours.", "These runs were for 3 cuts of its faces together."]}}